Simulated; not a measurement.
{"formula": "Tl2Fe3S4", "space_group": "Ibam", "property": "band gap", "method": {"name": "HSE06, without phonons or spin–orbit coupling, but for the values that name the coupling", "program": "The DFT code for HSE06 without symmetry, with its own PAW data, and the DFT code for the rest", "known_error": "In our tests on 44 magnetic insulators of 3d metals, HSE06 missed the measured gap, mostly an edge of absorption, by 0.7 eV on average, and was usually too wide."}, "notes": ["Whether the gap is direct is judged in the zone of the magnetic cell, which is twice as large as the crystal's primitive cell and folds its bands.", "HSE06 can open a false gap in a magnetic chalcogenide, pnictide or intermetallic compound of V, Cr, Fe, Co or Ni that is really a metal, or make a real gap far too wide: in one of our tests three times the measured one.", "That is with the moments along c, and is only an estimate, since a magnet's band edges may be other states in the two methods.", "The remaining notes are on the crystal's structure and ground state.", "r²SCAN's large moments can open a gap in a chalcogenide or pnictide of Fe, Co or Ni that is really a metal, as FeSe is, though a real gap may also be over twice as wide.", "r²SCAN can choose the wrong magnetic order, or give one to a crystal that really has none."], "caution": "The crystal's structure or ground state is in some doubt; see the notes after the results.", "values": {"band_gap_eV": 1.76, "gap_type": "indirect, but nearly direct", "least_direct_gap_eV": 1.78, "band_gap_with_spin_orbit_eV": 1.75}, "structure": {"cell": {"a": 5.397, "b": 10.543, "c": 13.666}, "sites": [["Tl", "8j", 0.237, 0.3759, 0], ["Fe", "4a", 0, 0, 0.25], ["Fe", "8g", 0, 0.2584, 0.25], ["S", "16k", 0.2389, 0.1285, 0.1487]], "relaxed_in": "r²SCAN", "starting_structure": "a measured one from the Crystallography Open Database"}, "ground_state": {"method": "r²SCAN", "program": "dft", "energy_above_hull_meV_per_atom": 0, "band_gap_eV": 0.4, "band_gap_with_spin_orbit_eV": 0.4, "magnetic_order": "antiferromagnetic"}, "notes_on_the_results": {"notes": ["HSE06 was run without symmetry, from five starts, in each of which it was first converged with the atoms moved at random by about 0.03 Å in each coordinate.", "Only one of them reached the state that is given.", "That state lies 15 meV per atom below the one that HSE06 reaches from the usual start, with symmetry, on the same structure.", "Further starts, or a larger cell, might reach a lower state.", "The structure wasn't relaxed in HSE06's state, and any distortion would change the gap.", "The gap with spin–orbit coupling is HSE06's, less the 0.01 eV that the coupling takes from the gap in r²SCAN on this structure.", "The coupling changes the ground state's gap, and its direct gaps on average, by so little that the bands are taken not to be inverted by it.", "The remaining notes are on the crystal's structure and ground state.", "In its magnetic order, a distortion strains the crystal by up to 0.4% and shifts atoms by up to 0.09 Å, which is averaged out in the structure that is given.", "The ground state's band edges weren't searched for again with spin–orbit coupling, so its gap with that may be too wide."]}, "run_times": {"this_property": ["HSE06 single point with band energies (36 atoms, 12 k-points, bands at 6 k-points, spin-polarised): 1.9 min on 32 vCPUs (AMD EPYC).", "HSE06 single point with band energies (36 atoms, 12 k-points, spin-polarised, from the usual start, bands at 6 k-points): 2.8 min on 16 vCPUs (Intel Xeon).", "HSE06 search for a lower state (36 atoms, 12 k-points, spin-polarised, without symmetry, with all 5 starts and their SCFs on moved atoms, bands at 6 k-points): 45 min on 16 vCPUs (Intel Xeon).", "Together these used 14 vCPU-hours."]}}